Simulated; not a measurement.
{"formula": "Sc6Cu2Al", "space_group": "Immm", "property": "Bader charges", "method": {"name": "r²SCAN, with Bader's analysis of the density", "program": "our DFT code", "known_error": "In our tests on over 100 crystals, our DFT code's and VASP's mean charges of an element differed by 0.01 e in the median, and by about 0.3 e at most, in perchlorates, where our DFT code's match a calculation with all the electrons."}, "notes": ["Sites are numbered by element in the order of the structure's list, and are given only where an element's atoms differ by 0.05 e or more.", "A Bader charge is not an oxidation state: in a salt it's usually smaller, and in an alloy it also counts how the atoms share the space.", "Our own script averages the atoms' charges, and gives any maximum of the density on a bond between two like atoms of a non-metal or metalloid to those atoms.", "Electrons between the atoms, as in an electride, count as an atom's unless the density has a maximum there."], "caution": "The crystal's structure or ground state is in some doubt; see the notes after the results.", "structure": {"cell": {"a": 8.839, "b": 8.983, "c": 9.316}, "sites": [["Sc", "8l", 0, 0.2132, 0.1796], ["Sc", "8m", 0.2947, 0, 0.2371], ["Sc", "8n", 0.3161, 0.2806, 0], ["Cu", "4e", 0.1414, 0, 0], ["Cu", "4i", 0, 0, 0.3719], ["Al", "2b", 0, 0.5, 0.5], ["Al", "2d", 0.5, 0, 0.5]], "relaxed_in": "r²SCAN", "starting_structure": "a calculated one from the Alexandria database"}, "values": {"mean_charges_e": {"Sc": 1.1, "Cu": -2.06, "Al": -2.46}, "charges_of_unlike_sites_e": {"Sc1": 1.22, "Sc2": 0.79, "Sc3": 1.28, "Cu1": -1.97, "Cu2": -2.15, "Al1": -2.23, "Al2": -2.69}, "mean_basin_volumes_Å3": {"Sc": 15.8, "Cu": 26.3, "Al": 37.7}}, "ground_state": {"method": "r²SCAN", "program": "our DFT code", "energy_above_hull_meV_per_atom": 31, "magnetic_order": "ferromagnetic", "kind_of_order_is_decided_in_this_method": false}, "notes_on_the_results": {"notes": ["The remaining notes are on the crystal's structure and ground state.", "The magnetic order is undecided, since the lowest states are too close to rank with confidence. DFT often gives a metal weak moments that the real one lacks, so this one's may not be real."]}, "run_times": {"this_property": ["Our DFT code, r²SCAN single point with Bader charges (18 atoms, 256 k-points, spin-polarised): 80 s on 16 vCPUs (AMD EPYC)."]}}